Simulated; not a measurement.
{"material": "F-43m NiMnSb(111) on P4/mmm MnPt(110)", "family": "joints between two conductors", "design": {"substrate": "MnPt", "film": "NiMnSb", "fit": 1}, "method": "One abrupt interface between two stoichiometric slabs in vacuum, at 0 K, with the film strained to the substrate. Indices are on the axes of each space group's standard setting. Each crystal was relaxed beforehand in r²SCAN+rVV10 in VASP. The learned potential PET-MAD ranked its faces and endings, and with D3 chose the arrangement, and but for magnetic metals and some other magnets set the film's thinning and inner displacements and each slab's far face, which DFT holds as they are. r²SCAN+rVV10 in our DFT code (PAW, 480 eV, dipole correction) relaxed up to 6 Å on each side of the interface, and the same atoms of each slab alone, for up to three pairs of endings. The values are those of the pair with the highest work of separation less the cost of its two cuts, which is the potential's less what the bare slabs gain in DFT.", "check_against_measurements": {"summary": "The works were compared with published values for 30 pairs. The 6 pairs of solid elements, whose values rest on estimated surface energies, were 0.27 J/m² off (root mean square), but the 24 of a metal on a carbide, nitride or boride, mostly measured as liquid drops and then raised by 28% (the median by which the solid metals' calculated surface energies exceed their liquids' measured surface tensions), were 1.3 J/m² too high on average, and their differences hardly beat predicting none (1.15 against 1.26 J/m²). The work functions of 41 faces, nearly all of elements, were 0.31 eV off, and 0.11 eV too low on average. Works between other compounds, and the distance, are unchecked. About a fifth of the library was added after this comparison: most of its magnets, ordered alloys and semimetals, every crystal of over 24 atoms, and those with Pr, Nd or a noble gas.", "properties": {"work of separation": {"bar": "missed, with an error in a change of 1.18 J/m², against a bar of 0.45 and 1.44 for predicting no change", "least_change_taken_as_resolved": "1.45 J/m²"}, "contact potential": {"bar": "missed, with an error in a change of 0.41 eV, against a bar of 0.30 and 0.82 for predicting no change", "least_change_taken_as_resolved": "0.45 eV"}}}, "warnings": ["r²SCAN often makes a magnetic metal's moments too large, as it may MnPt's.", "r²SCAN often makes a magnetic metal's moments too large, as it may NiMnSb's.", "Only one relative direction of the two magnets' spins was tried.", "Nothing tests whether the two crystals would react, or whether this interface could be grown. Other faces, endings or oxygen contents can give very different values."], "substrate": {"formula": "MnPt", "space_group": "P4/mmm", "lattice_lengths_A": [2.826, 2.826, 3.649], "face": "(110)", "cells_in_the_ending": 1, "outer_planes_before_relaxing": "MnPt, MnPt at 2.0 Å", "bare_work_function_eV": 4.58}, "film": {"formula": "NiMnSb", "space_group": "F-43m", "lattice_lengths_A": [5.867, 5.867, 5.867], "face": "(111)", "cells_in_the_ending": 1, "outer_planes_before_relaxing": "Mn, Ni at 0.8 Å, Sb at 1.7 Å", "note": "The lattice lengths are the unstrained crystal's, and the bare levels the strained film's.", "bare_work_function_eV": 4.02}, "fit": "2 cells of NiMnSb(111) on 2 of MnPt(110), with [01-1] along [1-10], in 29.2 Å² and 48 atoms; the film is strained by +1.6% and −3.7% in the plane and +1.2% along its normal", "values": {"work_of_separation_J_per_m2": 3.21, "shortest_distance_across_A": 2.44, "contact_potential_eV": -0.56}, "standard_errors": {}, "definitions": {"work_of_separation_J_per_m2": "The energy to part the interface into two relaxed slabs, with the film still strained.", "shortest_distance_across_A": "The shortest distance between an atom of the substrate and one of the film.", "contact_potential_eV": "The film's work function less the substrate's, on the bare faces that join."}, "search": ["the learned potential PET-MAD, with D3's dispersion, relaxed 32 placings, and has a work of separation of 4.30 J/m² for this one", "MnPt ends, before relaxing and in one cell of its face, in MnPt, MnPt at 2.0 Å", "NiMnSb ends, before relaxing and in one cell of its face, in Mn, Ni at 0.8 Å, Sb at 1.7 Å", "MnPt's (110) is (100) on the fcc-like axes that are often used for it", "the potential has no spin, and was given V in place of Mn and Ti in place of Mn", "in the search, magnetic MnPt kept its bulk's structure throughout", "in the search, magnetic NiMnSb kept its bulk's structure throughout"], "other_endings": [], "bonding": "shortest distance across 2.44 Å (Mn–Pt, the film's atom first); contacts within 1.17 times their covalent radii and 0.7 Å of both atoms' shortest: Mn–Pt 6.9 per nm² at 2.44–2.45 Å, Mn–Mn 13.7 per nm² at 2.73–3.02 Å, Ni–Mn 6.9 per nm² at 2.77–2.79 Å, Ni–Pt 6.9 per nm² at 2.91–2.94 Å", "magnetism": ["bulk MnPt is antiferromagnetic, with 4.0 µB on Mn, which came lowest from 6 collinear starts in VASP's r²SCAN before it was relaxed, by 72 meV for each magnetic atom; longer and non-collinear orders weren't tried, and the real crystal's may differ", "in our DFT code's spheres, which differ from VASP's, its magnetic atoms nearest the interface have 4.1 µB on Mn, against 4.2 µB on Mn at the bare face; inside the slab they have 4.0 µB on Mn", "MnPt's cells are counted as magnetic ones, and its slab's moments needn't cancel", "bulk NiMnSb is ferromagnetic, with 3.9 µB on Mn and 4.0 µB for each formula unit, which came lowest from 9 collinear starts in VASP's r²SCAN before it was relaxed, by 77 meV for each magnetic atom; longer and non-collinear orders weren't tried, and the real crystal's may differ", "in our DFT code's spheres, which differ from VASP's, its magnetic atoms nearest the interface have 3.5 µB on Mn, against 4.0 µB on Mn at the bare face; inside the slab they have 3.8 µB on Mn", "with spins started as in the bulk, the joined cell has 32.1 µB, and its parts 32.3"], "moments_of_the_structures_atoms_bohr_magnetons": [-0.04, -4.23, 4.04, -0.01, -0.01, -4.02, 4.01, -0.01, 0.01, -3.97, 4.09, 0.13, -0.04, -4.23, 4.04, -0.01, -0.01, -4.02, 4.01, -0.01, 0.0, -3.97, 4.08, 0.13, -0.08, 0.15, 3.77, -0.05, 0.24, 3.83, -0.05, 0.23, 3.86, -0.06, 0.44, 3.54, -0.08, 0.15, 3.77, -0.05, 0.24, 3.83, -0.05, 0.23, 3.86, -0.06, 0.44, 3.54], "structure": {"cell_A": [[0.0, 3.996, 0.0], [-7.298, 0.0, 0.0], [0.0, 0.0, 38.4]], "symbols": "Pt Mn Mn Pt Pt Mn Mn Pt Pt Mn Mn Pt Pt Mn Mn Pt Pt Mn Mn Pt Pt Mn Mn Pt Sb Ni Mn Sb Ni Mn Sb Ni Mn Sb Ni Mn Sb Ni Mn Sb Ni Mn Sb Ni Mn Sb Ni Mn", "substrate_atoms": 24, "positions_from_the_learned_potential_A": [[-1.82, 0.0, 7.14], [-3.65, 2.0, 7.14], [-3.65, 0.0, 9.14], [-1.82, 2.0, 9.14], [-1.82, 0.0, 11.13], [-3.65, 2.0, 11.13], [-3.65, 0.0, 13.13], [-1.82, 2.0, 13.13], [-1.82, 0.0, 15.13], [-3.65, 2.0, 15.13], [-3.65, 0.0, 17.13], [-1.82, 2.0, 17.13], [-5.47, 0.0, 7.14], [0.0, 2.0, 7.14], [0.0, 0.0, 9.14], [-5.47, 2.0, 9.14], [-5.47, 0.0, 11.13], [0.0, 2.0, 11.13], [0.0, 0.0, 13.13], [-5.47, 2.0, 13.13], [-5.47, 0.0, 15.13], [0.0, 2.0, 15.13], [0.0, 0.0, 17.13], [-5.47, 2.0, 17.13], [-2.97, 0.96, 31.26], [-4.19, 2.96, 30.41], [-1.76, 2.96, 29.55], [-4.19, 2.96, 27.84], [-1.76, 2.96, 26.98], [-2.97, 0.96, 26.12], [-5.4, 0.96, 24.41], [-2.97, 0.96, 23.55], [-4.19, 2.96, 22.7], [-2.97, 0.96, 20.98], [-4.19, 2.96, 20.13], [-5.4, 0.96, 19.27], [-6.62, 2.96, 31.26], [-0.54, 0.96, 30.41], [-5.4, 0.96, 29.55], [-0.54, 0.96, 27.84], [-5.4, 0.96, 26.98], [-6.62, 2.96, 26.12], [-1.76, 2.96, 24.41], [-6.62, 2.96, 23.55], [-0.54, 0.96, 22.7], [-6.62, 2.96, 20.98], [-0.54, 0.96, 20.13], [-1.76, 2.96, 19.27]], "relaxed_positions_A": [[-1.82, 0.0, 7.14], [-3.65, 2.0, 7.14], [-3.65, 0.0, 9.14], [-1.82, 2.0, 9.14], [-1.82, 0.0, 11.13], [-3.65, 2.0, 11.13], [-3.64, -0.0, 13.15], [-1.82, 1.98, 13.12], [-1.82, -0.04, 15.12], [-3.63, 2.0, 15.15], [-3.68, 0.02, 17.24], [-1.8, 1.93, 17.06], [-5.47, 0.0, 7.14], [0.0, 2.0, 7.14], [0.0, 0.0, 9.14], [-5.47, 2.0, 9.14], [-5.47, 0.0, 11.13], [0.0, 2.0, 11.13], [0.01, -0.0, 13.15], [-5.47, 2.01, 13.13], [-5.47, 0.04, 15.13], [0.02, 2.0, 15.15], [-0.04, -0.03, 17.23], [-5.45, 2.06, 17.07], [-3.28, 0.97, 30.94], [-4.49, 2.96, 30.09], [-2.06, 2.96, 29.23], [-4.49, 2.96, 27.52], [-2.06, 2.96, 26.66], [-3.28, 0.97, 25.8], [-5.71, 0.97, 24.09], [-3.32, 0.97, 23.22], [-4.56, 2.96, 22.34], [-3.29, 0.98, 20.7], [-4.51, 2.96, 19.68], [-5.73, 0.92, 19.22], [-6.92, 2.96, 30.94], [-0.84, 0.97, 30.09], [-5.71, 0.97, 29.23], [-0.84, 0.97, 27.52], [-5.71, 0.97, 26.66], [-6.92, 2.96, 25.8], [-2.06, 2.96, 24.09], [-6.97, 2.96, 23.22], [-0.91, 0.96, 22.34], [-6.94, 2.95, 20.7], [-0.86, 0.98, 19.68], [-2.08, 3.0, 19.24]], "largest_force_eV_per_A": 0.063}, "run_times": ["structure search with the learned potential PET-MAD and D3 (48 atoms): 51 s on 16 vCPUs (AMD EPYC).", "r²SCAN+rVV10 relaxation of a slab in our DFT code, 3 runs (24 to 48 atoms): 26 to 350 s each on 16 vCPUs (AMD EPYC, Intel Xeon).", "r²SCAN+rVV10 single point of a slab in our DFT code, 3 runs (24 to 48 atoms): 63 to 236 s each on 16 vCPUs (AMD EPYC, Intel Xeon)."]}